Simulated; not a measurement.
{"formula": "Pd5HgAs", "space_group": "P4/mmm", "property": "electric field gradients and quadrupole couplings", "method": {"name": "r²SCAN", "program": "dft", "known_error": "These runs use's own PAW data, which differ from the ground state's."}, "notes": ["The gradients are for atoms at rest. Vzz is the tensor's principal value of largest size. A coupling is the size of eQVzz/h, for the isotope's tabulated quadrupole moment Q (Stone, IAEA, INDC(NDS)-0833, 2021). A site's number counts its element's sites in the structure's order.", "Spin–orbit coupling is left out, which can move the gradients at and beside Hg. In our tests it moved some heavy elements' by next to nothing, and Bi's in Bi₂Se₃ by over half.", "We haven't compared a gradient at Hg with measurement, so the known error doesn't cover it."], "caution": "Some of these results are doubtful; see the notes after them.", "values": {"sites": {"Pd1": {"Vzz_1e21_V_per_m2": null}, "Pd2": {"Vzz_1e21_V_per_m2": null}, "Hg": {"Vzz_1e21_V_per_m2": -0.65, "asymmetry": 0.0, "Vzz_axis": "along c", "isotope": "201Hg", "quadrupole_coupling_size_MHz": 6.09, "highest_NQR_line_MHz": 3.05}, "As": {"Vzz_1e21_V_per_m2": -0.31, "asymmetry": 0.0, "isotope": "75As", "quadrupole_coupling_size_MHz": 2.29, "highest_NQR_line_MHz": 1.15}}}, "structure": {"cell": {"a": 4.017, "c": 7.073}, "sites": [["Pd", "1a", 0, 0, 0], ["Pd", "4i", 0, 0.5, 0.292], ["Hg", "1c", 0.5, 0.5, 0], ["As", "1b", 0, 0, 0.5]], "relaxed_in": "r²SCAN", "starting_structure": "a calculated one from the Materials Project"}, "ground_state": {"method": "r²SCAN", "program": "dft", "energy_above_hull_meV_per_atom": 0, "magnetic_order": "none"}, "notes_on_the_results": {"notes": ["In 10²¹ V/m², Vzz comes out as −2.45 (asymmetry 0.00) at Pd1 and −2.35 (asymmetry 0.03) at Pd2. That isn't given as a value, since it's what is left of large parts that cancel, on which our codes have disagreed.", "At Hg, a coarser mesh of k-points changes the gradient by 13%.", "At As, a coarser mesh of k-points may change the gradient by up to a quarter, or by 0.04 × 10²¹ V/m² where it is small."]}, "run_times": {"this_property": ["r²SCAN single point with electric field gradients (7 atoms, 3,200 k-points): 62 s on 4 vCPUs (Intel Xeon).", "r²SCAN single point with electric field gradients on a coarser k-mesh as a check (7 atoms, 1,536 k-points): 31 s on 4 vCPUs (Intel Xeon).", "Together these used 6.2 vCPU-minutes."]}}